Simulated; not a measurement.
{"material": "amorphous Hf₀.₉Sc₀.₁O₁.₉₅ on InSb", "family": "amorphous insulators on silicon, germanium and other cubic channels", "design": {"channel": "InSb", "host": "Hf", "guest": "Sc", "share": 0.1, "nitrogen": 0}, "what": "one periodic stack of amorphous Hf₀.₉Sc₀.₁O₁.₉₅ and InSb(001), with two interfaces", "formula": "Hf54In48Sc6O129Sb40", "method": "A stack is periodic, with two abrupt interfaces on InSb(001), and has no native oxide, interlayer, hydrogen or fixed charge. Both of the channel's faces end in In. The insulator has just enough extra anions to take the electrons of the faces' cut bonds. The insulator was melted and quenched between the faces by the learned potential PET-MAD, with every mass set to 25 u, under restraints that keep the channel whole, its back bonds free of anions, the anions apart and the film unpolarised. Then r²SCAN relaxed it for up to about eight steps at one k-point, with the channel's inner planes held, and lined up the two sides by the potentials at their atoms. The insulator's edges are medians over 6 cells of the glass alone, which PET-MAD quenched and r²SCAN relaxed. They are from PBE0 with 1/ε∞ of exact exchange, in one snapshot of PET-MAD's zero-point and 300 K vibrations. The channel's edges are HSE06's at r²SCAN's lattice, with the valence edge raised as spin–orbit coupling raises r²SCAN's. The code is our DFT code, but for the channel's lattice and spin–orbit shift and the glass's ε∞, which are VASP's.", "check_against_measurements": {"summary": "This method failed its check, against internal photoemission from one group on 12 channels and photoemission from seven groups on silicon. Between channels, a change in the insulator's conduction edge over the channel's valence edge was 0.68 eV off (root mean square), where 0.5 was allowed and predicting no change gives 0.70. A change of insulator was 0.69 eV off for electrons, against 0.64, and 0.87 for holes, against 0.92. Without silica, both were about twice as far off as predicting no change. Against internal photoemission, the conduction edges of insulators other than silica lay 0.5 eV too low on silicon, on average, and 0.5 eV too high on germanium. Barriers for holes were 0.7 eV too high on average, and Al₂O₃'s and HfO₂'s on silicon 0.9 to 2.3 eV too high. Nine of the alloy channels weren't compared, SiGe among them. The channel's gap, which the barrier for electrons subtracts, is unchecked, as are the density, the permittivity and the bonds.", "properties": {}}, "caveats": ["The potential feels no long-range field, and it sets where the ions near the interface end up, and so the interface's dipole. Melting eight pairs again in r²SCAN moved their mean barriers by up to 0.7 eV, and the standard errors leave that out.", "A stack has a gap if r²SCAN gives it over 0.3 eV at its one k-point. The others are averaged in, and the mean is unsound if they are the majority.", "By our own rule, a cell is partly crystallised if its cations' strongest Bragg peak is over half a perfect crystal's. Glassy ones have 0.15 to 0.4 of it, and some lie between.", "The hybrid's gaps of these glasses can miss those of real films by about 2 eV either way. Silica's is 9.9 eV against a measured 8.9 (Afanas'ev and Stesmans, 2000)."], "caution": "Some of these results are doubtful; see the notes after them.", "this_stack": {"electron_barrier_ev": 3.188, "hole_barrier_ev": 2.857, "r2scan_gap_at_one_k_point_ev": 1.053}, "mean_of_all_stacks": {"electron_barrier_ev": 3.158, "hole_barrier_ev": 2.886, "percent_with_a_gap": 100.0}, "partly_crystallised": false, "strongest_bragg_peak_of_the_cations": 0.215, "mean_atom_of_the_channel_faces": {"bonds_to_insulator_anions": 2.312, "bonds_to_insulator_cations": 0.312, "bonds_along_the_face": 0.0, "share_with_under_four_bonds": 0.062}, "largest_force_left_ev_angstrom": 0.09, "quench_ps": 13.8, "structure_from_learned_potential": {"lattice_angstrom": [[13.113, 0.0, 0.0], [0.0, 13.113, 0.0], [0.0, 0.0, 33.448]], "sites_fractional": [["In", 0.0002, 0.0544, 0.5109], ["In", 0.292, 0.2796, 0.4872], ["In", 0.9845, 0.4348, 0.4914], ["In", 0.2274, 0.7551, 0.4772], ["In", 0.5522, 0.0207, 0.4935], ["In", 0.7418, 0.2508, 0.4879], ["In", 0.5131, 0.4916, 0.4925], ["In", 0.7145, 0.7055, 0.4815], ["Sb", 0.1341, 0.3657, 0.4382], ["Sb", 0.3891, 0.1165, 0.4474], ["Sb", 0.1023, 0.9021, 0.4445], ["Sb", 0.3746, 0.6241, 0.4436], ["Sb", 0.6223, 0.3739, 0.4372], ["Sb", 0.8802, 0.1261, 0.4441], ["Sb", 0.628, 0.8727, 0.4394], ["Sb", 0.8886, 0.6127, 0.4441], ["In", 0.9981, 0.2466, 0.3913], ["In", 0.2488, 0.9989, 0.3941], ["In", 0.9987, 0.7522, 0.394], ["In", 0.2518, 0.506, 0.3918], ["In", 0.4947, 0.2449, 0.392], ["In", 0.7546, 0.0009, 0.3927], ["In", 0.4951, 0.7494, 0.3924], ["In", 0.7563, 0.5042, 0.3926], ["Sb", 0.125, 0.125, 0.343], ["Sb", 0.375, 0.375, 0.343], ["Sb", 0.125, 0.625, 0.343], ["Sb", 0.375, 0.875, 0.343], ["Sb", 0.625, 0.125, 0.343], ["Sb", 0.875, 0.375, 0.343], ["Sb", 0.625, 0.625, 0.343], ["Sb", 0.875, 0.875, 0.343], ["In", 0.0, 0.0, 0.294], ["In", 0.25, 0.25, 0.294], ["In", 0.0, 0.5, 0.294], ["In", 0.25, 0.75, 0.294], ["In", 0.5, 0.0, 0.294], ["In", 0.75, 0.25, 0.294], ["In", 0.5, 0.5, 0.294], ["In", 0.75, 0.75, 0.294], ["Sb", 0.125, 0.375, 0.245], ["Sb", 0.375, 0.125, 0.245], ["Sb", 0.125, 0.875, 0.245], ["Sb", 0.375, 0.625, 0.245], ["Sb", 0.625, 0.375, 0.245], ["Sb", 0.875, 0.125, 0.245], ["Sb", 0.625, 0.875, 0.245], ["Sb", 0.875, 0.625, 0.245], ["In", 0.0, 0.25, 0.196], ["In", 0.25, 0.0, 0.196], ["In", 0.0, 0.75, 0.196], ["In", 0.25, 0.5, 0.196], ["In", 0.5, 0.25, 0.196], ["In", 0.75, 0.0, 0.196], ["In", 0.5, 0.75, 0.196], ["In", 0.75, 0.5, 0.196], ["Sb", 0.125, 0.125, 0.147], ["Sb", 0.375, 0.375, 0.147], ["Sb", 0.125, 0.625, 0.147], ["Sb", 0.375, 0.875, 0.147], ["Sb", 0.625, 0.125, 0.147], ["Sb", 0.875, 0.375, 0.147], ["Sb", 0.625, 0.625, 0.147], ["Sb", 0.875, 0.875, 0.147], ["In", 0.9972, 0.0021, 0.0983], ["In", 0.2552, 0.2466, 0.099], ["In", 0.0063, 0.4946, 0.0992], ["In", 0.2643, 0.734, 0.0989], ["In", 0.5172, 0.9817, 0.0985], ["In", 0.7538, 0.2475, 0.0942], ["In", 0.5066, 0.4955, 0.0947], ["In", 0.7489, 0.7466, 0.0964], ["Sb", 0.1333, 0.3708, 0.0495], ["Sb", 0.397, 0.1202, 0.0563], ["Sb", 0.1416, 0.8763, 0.0576], ["Sb", 0.3649, 0.6003, 0.0455], ["Sb", 0.6412, 0.3772, 0.0392], ["Sb", 0.857, 0.0958, 0.0441], ["Sb", 0.6208, 0.8553, 0.0402], ["Sb", 0.8727, 0.6098, 0.053], ["In", 0.0225, 0.2048, 0.0164], ["In", 0.2583, 0.0083, 0.0113], ["In", 0.9914, 0.7667, 0.0208], ["In", 0.2687, 0.4483, 0.9868], ["In", 0.5463, 0.2013, 0.0048], ["In", 0.759, 0.9485, 0.9837], ["In", 0.4745, 0.7313, 0.9945], ["In", 0.7751, 0.5011, 0.986], ["O", 0.6897, 0.5287, 0.6769], ["O", 0.1518, 0.643, 0.7167], ["Hf", 0.3828, 0.0607, 0.9075], ["O", 0.3521, 0.4156, 0.7526], ["Hf", 0.0251, 0.2214, 0.7681], ["O", 0.3742, 0.0485, 0.6385], ["O", 0.0518, 0.1754, 0.541], ["O", 0.6684, 0.0861, 0.871], ["O", 0.2822, 0.0397, 0.9506], ["O", 0.6079, 0.7587, 0.6011], ["O", 0.9116, 0.9143, 0.7117], ["Hf", 0.7408, 0.1294, 0.5711], ["O", 0.4154, 0.411, 0.9605], ["O", 0.7647, 0.5003, 0.8445], ["O", 0.5563, 0.3583, 0.8308], ["O", 0.3022, 0.6604, 0.6276], ["Sc", 0.8159, 0.7947, 0.7101], ["Hf", 0.1411, 0.6222, 0.9285], ["O", 0.5246, 0.0014, 0.9133], ["O", 0.8361, 0.398, 0.5034], ["O", 0.8761, 0.1582, 0.7871], ["Hf", 0.4965, 0.1412, 0.6597], ["O", 0.999, 0.507, 0.6412], ["Hf", 0.0639, 0.9599, 0.6988], ["Hf", 0.612, 0.3862, 0.6467], ["Hf", 0.7292, 0.458, 0.73], ["O", 0.9503, 0.8337, 0.8974], ["O", 0.3041, 0.5138, 0.6785], ["Hf", 0.0606, 0.5364, 0.5844], ["O", 0.8165, 0.6702, 0.6766], ["Hf", 0.8392, 0.5302, 0.6438], ["O", 0.2115, 0.7752, 0.5394], ["O", 0.6602, 0.1615, 0.7949], ["Hf", 0.426, 0.7648, 0.7239], ["O", 0.4357, 0.5727, 0.8129], ["O", 0.7491, 0.599, 0.5323], ["O", 0.2429, 0.025, 0.8144], ["O", 0.5154, 0.9457, 0.5447], ["O", 0.9252, 0.7478, 0.8249], ["O", 0.3791, 0.2405, 0.6358], ["Hf", 0.3264, 0.7436, 0.5806], ["Hf", 0.6569, 0.4073, 0.8729], ["Hf", 0.5964, 0.9448, 0.7022], ["Sc", 0.1723, 0.7052, 0.6603], ["Hf", 0.0885, 0.4542, 0.8323], ["Hf", 0.6662, 0.8331, 0.7896], ["O", 0.9949, 0.2854, 0.6327], ["O", 0.3648, 0.7722, 0.8341], ["O", 0.0731, 0.1401, 0.8206], ["O", 0.396, 0.4215, 0.8841], ["Hf", 0.2851, 0.6293, 0.8209], ["O", 0.9027, 0.454, 0.9528], ["O", 0.1497, 0.1212, 0.0005], ["O", 0.2061, 0.8362, 0.6146], ["O", 0.8718, 0.0617, 0.8653], ["Hf", 0.6294, 0.9157, 0.8829], ["Hf", 0.8494, 0.9096, 0.5638], ["Hf", 0.0895, 0.9935, 0.8009], ["O", 0.681, 0.8238, 0.6792], ["O", 0.7662, 0.3364, 0.7643], ["O", 0.3777, 0.4594, 0.5998], ["O", 0.914, 0.799, 0.5967], ["Hf", 0.5663, 0.9056, 0.5957], ["O", 0.5672, 0.5557, 0.8804], ["O", 0.7416, 0.8946, 0.8383], ["O", 0.0397, 0.6962, 0.9668], ["O", 0.1244, 0.4834, 0.9557], ["O", 0.7318, 0.9043, 0.9251], ["O", 0.5544, 0.8284, 0.7472], ["Hf", 0.329, 0.7928, 0.8998], ["Hf", 0.7808, 0.1596, 0.8355], ["O", 0.7826, 0.7475, 0.7655], ["Hf", 0.319, 0.9099, 0.6525], ["O", 0.4423, 0.6481, 0.5713], ["Hf", 0.6681, 0.6399, 0.9186], ["O", 0.1135, 0.4348, 0.7188], ["O", 0.7511, 0.637, 0.6074], ["O", 0.1852, 0.4044, 0.6104], ["O", 0.9968, 0.0501, 0.6578], ["O", 0.4102, 0.852, 0.6066], ["O", 0.0975, 0.8148, 0.6903], ["O", 0.7207, 0.9448, 0.7474], ["O", 0.5954, 0.4949, 0.7552], ["Hf", 0.1969, 0.7739, 0.7451], ["Sc", 0.8791, 0.5235, 0.889], ["O", 0.5703, 0.6473, 0.5049], ["Hf", 0.4881, 0.4347, 0.7848], ["O", 0.5729, 0.5581, 0.6204], ["Hf", 0.8924, 0.9188, 0.8525], ["Hf", 0.6574, 0.6773, 0.6548], ["Hf", 0.3349, 0.2609, 0.7458], ["O", 0.6533, 0.1249, 0.5174], ["O", 0.9472, 0.5406, 0.8302], ["O", 0.7244, 0.4902, 0.9217], ["O", 0.1653, 0.5845, 0.8648], ["O", 0.4971, 0.2791, 0.7626], ["O", 0.8874, 0.8412, 0.9819], ["O", 0.6552, 0.6876, 0.8171], ["O", 0.0373, 0.234, 0.9511], ["Hf", 0.025, 0.3814, 0.9387], ["O", 0.9975, 0.6358, 0.8997], ["O", 0.2923, 0.7861, 0.6919], ["O", 0.1851, 0.2314, 0.768], ["O", 0.0008, 0.4135, 0.8834], ["O", 0.5402, 0.6175, 0.9561], ["O", 0.0663, 0.8953, 0.8449], ["O", 0.2306, 0.2988, 0.5444], ["Hf", 0.2796, 0.4424, 0.5567], ["O", 0.6159, 0.3032, 0.9129], ["O", 0.1746, 0.1798, 0.6171], ["O", 0.9277, 0.9561, 0.7963], ["O", 0.5714, 0.0024, 0.6433], ["Sc", 0.6867, 0.2133, 0.7362], ["O", 0.3549, 0.2243, 0.8063], ["O", 0.5432, 0.8532, 0.8297], ["O", 0.209, 0.005, 0.6789], ["Hf", 0.3146, 0.3746, 0.6479], ["O", 0.5858, 0.2409, 0.6313], ["O", 0.468, 0.0437, 0.8065], ["Hf", 0.8139, 0.6416, 0.8136], ["O", 0.0834, 0.6755, 0.6146], ["O", 0.1292, 0.9086, 0.7547], ["O", 0.2732, 0.1723, 0.8904], ["O", 0.3741, 0.4171, 0.5089], ["O", 0.4553, 0.1829, 0.9493], ["O", 0.5861, 0.7615, 0.8945], ["O", 0.3471, 0.9356, 0.8761], ["O", 0.778, 0.3055, 0.8526], ["O", 0.1822, 0.7607, 0.9017], ["O", 0.9821, 0.256, 0.7114], ["Hf", 0.5991, 0.6237, 0.5646], ["O", 0.7495, 0.4187, 0.6159], ["O", 0.4499, 0.8962, 0.6901], ["O", 0.3209, 0.6606, 0.7571], ["O", 0.8689, 0.4379, 0.6923], ["Sc", 0.1812, 0.1708, 0.9454], ["Hf", 0.9129, 0.1694, 0.6624], ["Hf", 0.5104, 0.1882, 0.814], ["Hf", 0.598, 0.1537, 0.9171], ["Hf", 0.3808, 0.3006, 0.9171], ["O", 0.173, 0.3342, 0.8475], ["Hf", 0.2641, 0.1478, 0.6609], ["O", 0.2465, 0.2881, 0.6915], ["O", 0.8576, 0.0594, 0.5454], ["O", 0.7465, 0.2772, 0.5522], ["O", 0.2493, 0.3045, 0.9498], ["Hf", 0.0789, 0.7922, 0.5744], ["O", 0.7995, 0.7981, 0.5298], ["O", 0.3853, 0.6515, 0.8841], ["O", 0.5001, 0.6737, 0.681], ["O", 0.8051, 0.1539, 0.6226], ["O", 0.4675, 0.1826, 0.8757], ["O", 0.1986, 0.5161, 0.7941], ["O", 0.7733, 0.6598, 0.9629], ["O", 0.0235, 0.0688, 0.7444], ["O", 0.8165, 0.5352, 0.7698], ["Hf", 0.4274, 0.5708, 0.6404], ["O", 0.0076, 0.9174, 0.5473], ["Hf", 0.8604, 0.0264, 0.7491], ["O", 0.8037, 0.6677, 0.886], ["Hf", 0.2172, 0.1981, 0.8301], ["Hf", 0.0574, 0.7416, 0.8526], ["O", 0.4687, 0.4245, 0.6637], ["O", 0.3351, 0.8579, 0.762], ["O", 0.6625, 0.3332, 0.6984], ["O", 0.1638, 0.7294, 0.8053], ["O", 0.6544, 0.1167, 0.971], ["Hf", 0.4315, 0.5358, 0.9215], ["O", 0.9979, 0.3564, 0.7966], ["O", 0.3872, 0.8071, 0.9523], ["O", 0.044, 0.409, 0.5497], ["Hf", 0.5147, 0.6918, 0.8446], ["Hf", 0.7612, 0.4344, 0.5546], ["O", 0.1962, 0.5642, 0.5548], ["Hf", 0.1003, 0.2707, 0.5806], ["O", 0.3868, 0.1561, 0.7071], ["O", 0.0082, 0.6668, 0.5464], ["Hf", 0.3698, 0.932, 0.8126], ["Hf", 0.2319, 0.5171, 0.7325], ["O", 0.7129, 0.9657, 0.5837], ["O", 0.61, 0.4676, 0.5485], ["O", 0.2909, 0.5821, 0.9459], ["Sc", 0.8503, 0.4064, 0.8062], ["O", 0.5887, 0.0999, 0.7091], ["Hf", 0.902, 0.7353, 0.9363], ["Hf", 0.8582, 0.6742, 0.5632], ["O", 0.8923, 0.5249, 0.58], ["O", 0.8096, 0.1346, 0.7095], ["Hf", 0.012, 0.3884, 0.6806]]}, "structure_after_r2scan": {"lattice_angstrom": [[13.113, 0.0, 0.0], [0.0, 13.113, 0.0], [0.0, 0.0, 33.448]], "sites_fractional": [["In", 0.983, 0.0841, 0.5146], ["In", 0.2899, 0.2943, 0.4887], ["In", 0.9883, 0.4477, 0.4935], ["In", 0.2174, 0.7702, 0.4775], ["In", 0.5438, 0.044, 0.493], ["In", 0.7351, 0.2631, 0.4899], ["In", 0.4998, 0.5051, 0.4897], ["In", 0.7222, 0.7239, 0.4806], ["Sb", 0.1304, 0.3697, 0.439], ["Sb", 0.383, 0.1317, 0.4464], ["Sb", 0.0932, 0.9116, 0.4422], ["Sb", 0.3647, 0.6362, 0.4433], ["Sb", 0.6184, 0.3844, 0.4378], ["Sb", 0.873, 0.1386, 0.4445], ["Sb", 0.623, 0.8867, 0.4414], ["Sb", 0.8897, 0.6202, 0.4443], ["In", 0.9991, 0.2482, 0.3914], ["In", 0.2492, 0.9996, 0.3943], ["In", 0.0026, 0.7546, 0.3933], ["In", 0.2506, 0.5072, 0.3922], ["In", 0.4988, 0.2497, 0.3917], ["In", 0.7549, 0.0027, 0.3934], ["In", 0.4981, 0.7548, 0.3938], ["In", 0.7583, 0.507, 0.3932], ["Sb", 0.125, 0.125, 0.343], ["Sb", 0.375, 0.375, 0.343], ["Sb", 0.125, 0.625, 0.343], ["Sb", 0.375, 0.875, 0.343], ["Sb", 0.625, 0.125, 0.343], ["Sb", 0.875, 0.375, 0.343], ["Sb", 0.625, 0.625, 0.343], ["Sb", 0.875, 0.875, 0.343], ["In", 0.0, 0.0, 0.294], ["In", 0.25, 0.25, 0.294], ["In", 0.0, 0.5, 0.294], ["In", 0.25, 0.75, 0.294], ["In", 0.5, 0.0, 0.294], ["In", 0.75, 0.25, 0.294], ["In", 0.5, 0.5, 0.294], ["In", 0.75, 0.75, 0.294], ["Sb", 0.125, 0.375, 0.245], ["Sb", 0.375, 0.125, 0.245], ["Sb", 0.125, 0.875, 0.245], ["Sb", 0.375, 0.625, 0.245], ["Sb", 0.625, 0.375, 0.245], ["Sb", 0.875, 0.125, 0.245], ["Sb", 0.625, 0.875, 0.245], ["Sb", 0.875, 0.625, 0.245], ["In", 0.0, 0.25, 0.196], ["In", 0.25, 0.0, 0.196], ["In", 0.0, 0.75, 0.196], ["In", 0.25, 0.5, 0.196], ["In", 0.5, 0.25, 0.196], ["In", 0.75, 0.0, 0.196], ["In", 0.5, 0.75, 0.196], ["In", 0.75, 0.5, 0.196], ["Sb", 0.125, 0.125, 0.147], ["Sb", 0.375, 0.375, 0.147], ["Sb", 0.125, 0.625, 0.147], ["Sb", 0.375, 0.875, 0.147], ["Sb", 0.625, 0.125, 0.147], ["Sb", 0.875, 0.375, 0.147], ["Sb", 0.625, 0.625, 0.147], ["Sb", 0.875, 0.875, 0.147], ["In", 0.9951, 0.0038, 0.098], ["In", 0.2535, 0.247, 0.0989], ["In", 0.0081, 0.4919, 0.0992], ["In", 0.2583, 0.7409, 0.1001], ["In", 0.5136, 0.9859, 0.0976], ["In", 0.7484, 0.2505, 0.0937], ["In", 0.5099, 0.4932, 0.0952], ["In", 0.7491, 0.7446, 0.0962], ["Sb", 0.1277, 0.3649, 0.0483], ["Sb", 0.3908, 0.1222, 0.0541], ["Sb", 0.1394, 0.8793, 0.0558], ["Sb", 0.3697, 0.6112, 0.0489], ["Sb", 0.6401, 0.3818, 0.0377], ["Sb", 0.8506, 0.0944, 0.0438], ["Sb", 0.6184, 0.8537, 0.0408], ["Sb", 0.8741, 0.6065, 0.0525], ["In", 0.0121, 0.2021, 0.0129], ["In", 0.2526, 0.0121, 0.0083], ["In", 0.9941, 0.7609, 0.0204], ["In", 0.2629, 0.4778, 0.9954], ["In", 0.5276, 0.2186, 0.002], ["In", 0.7646, 0.9361, 0.9865], ["In", 0.4765, 0.7313, 0.9928], ["In", 0.7882, 0.497, 0.9838], ["O", 0.6819, 0.5207, 0.6727], ["O", 0.1589, 0.6415, 0.7144], ["Hf", 0.3791, 0.0621, 0.9062], ["O", 0.3551, 0.4115, 0.7527], ["Hf", 0.0266, 0.2231, 0.767], ["O", 0.3807, 0.0444, 0.6367], ["O", 0.0436, 0.2079, 0.5399], ["O", 0.6737, 0.0871, 0.8733], ["O", 0.2724, 0.0373, 0.9473], ["O", 0.6146, 0.7894, 0.5744], ["O", 0.9151, 0.9146, 0.7115], ["Hf", 0.7185, 0.157, 0.5764], ["O", 0.3826, 0.4105, 0.9614], ["O", 0.7674, 0.4998, 0.8442], ["O", 0.5594, 0.3584, 0.8292], ["O", 0.3109, 0.6652, 0.6305], ["Sc", 0.8187, 0.7937, 0.7127], ["Hf", 0.141, 0.6244, 0.9278], ["O", 0.5217, 0.0029, 0.9135], ["O", 0.8385, 0.4152, 0.5059], ["O", 0.8772, 0.1591, 0.7866], ["Hf", 0.5034, 0.1324, 0.6583], ["O", 0.0006, 0.5154, 0.6386], ["Hf", 0.0675, 0.9629, 0.6989], ["Hf", 0.6279, 0.3695, 0.6428], ["Hf", 0.7347, 0.4591, 0.728], ["O", 0.951, 0.8359, 0.8975], ["O", 0.3223, 0.5031, 0.6809], ["Hf", 0.0485, 0.5713, 0.5831], ["O", 0.8107, 0.6569, 0.6866], ["Hf", 0.8408, 0.5399, 0.6428], ["O", 0.1956, 0.7969, 0.5394], ["O", 0.6643, 0.1597, 0.7952], ["Hf", 0.4257, 0.7678, 0.726], ["O", 0.44, 0.571, 0.812], ["O", 0.7386, 0.6254, 0.5358], ["O", 0.2455, 0.0252, 0.8136], ["O", 0.4929, 0.9846, 0.545], ["O", 0.9287, 0.7454, 0.8253], ["O", 0.3938, 0.2369, 0.6338], ["Hf", 0.307, 0.7366, 0.5779], ["Hf", 0.6581, 0.408, 0.8719], ["Hf", 0.5988, 0.9414, 0.7025], ["Sc", 0.1707, 0.712, 0.6601], ["Hf", 0.0937, 0.453, 0.8314], ["Hf", 0.6676, 0.8356, 0.7914], ["O", 0.0064, 0.2908, 0.6332], ["O", 0.3688, 0.7697, 0.8338], ["O", 0.0756, 0.142, 0.8193], ["O", 0.3911, 0.4206, 0.885], ["Hf", 0.289, 0.6282, 0.8204], ["O", 0.916, 0.4509, 0.9505], ["O", 0.1406, 0.1203, 0.9963], ["O", 0.2025, 0.8416, 0.6156], ["O", 0.8782, 0.0616, 0.8647], ["Hf", 0.6299, 0.9164, 0.8853], ["Hf", 0.8347, 0.9386, 0.5636], ["Hf", 0.0916, 0.9947, 0.8006], ["O", 0.6833, 0.8193, 0.6809], ["O", 0.7678, 0.3381, 0.7621], ["O", 0.3756, 0.4779, 0.5989], ["O", 0.9025, 0.8314, 0.598], ["Hf", 0.5513, 0.9184, 0.5896], ["O", 0.5696, 0.552, 0.8806], ["O", 0.7425, 0.8966, 0.8401], ["O", 0.0414, 0.6994, 0.9653], ["O", 0.1267, 0.4937, 0.9597], ["O", 0.7304, 0.9014, 0.9277], ["O", 0.5543, 0.8316, 0.7494], ["Hf", 0.3305, 0.7916, 0.8991], ["Hf", 0.7836, 0.1593, 0.8363], ["O", 0.7846, 0.7505, 0.768], ["Hf", 0.3236, 0.9058, 0.6512], ["O", 0.4209, 0.6685, 0.5515], ["Hf", 0.6703, 0.6356, 0.919], ["O", 0.1209, 0.4362, 0.7161], ["O", 0.7606, 0.6633, 0.6154], ["O", 0.2001, 0.3978, 0.6126], ["O", 0.9993, 0.0545, 0.658], ["O", 0.4067, 0.8462, 0.6043], ["O", 0.0974, 0.8155, 0.6927], ["O", 0.7246, 0.9438, 0.7479], ["O", 0.598, 0.4904, 0.752], ["Hf", 0.1965, 0.7747, 0.7451], ["Sc", 0.8878, 0.5177, 0.8894], ["O", 0.5739, 0.6583, 0.4934], ["Hf", 0.4918, 0.4329, 0.7834], ["O", 0.5605, 0.6163, 0.6161], ["Hf", 0.8951, 0.9187, 0.852], ["Hf", 0.6557, 0.6716, 0.6606], ["Hf", 0.3395, 0.2577, 0.7434], ["O", 0.6448, 0.1454, 0.5179], ["O", 0.9492, 0.5348, 0.8302], ["O", 0.7313, 0.4876, 0.9213], ["O", 0.1683, 0.585, 0.864], ["O", 0.5021, 0.2771, 0.7605], ["O", 0.891, 0.837, 0.982], ["O", 0.6565, 0.6881, 0.8175], ["O", 0.0176, 0.2271, 0.9487], ["Hf", 0.0452, 0.376, 0.939], ["O", 0.9987, 0.6367, 0.8985], ["O", 0.2927, 0.7886, 0.6926], ["O", 0.1871, 0.2304, 0.765], ["O", 0.0192, 0.4163, 0.8846], ["O", 0.5378, 0.6116, 0.956], ["O", 0.068, 0.8967, 0.8445], ["O", 0.2359, 0.3082, 0.5462], ["Hf", 0.268, 0.4602, 0.5591], ["O", 0.6183, 0.3053, 0.9114], ["O", 0.1829, 0.1728, 0.6132], ["O", 0.9304, 0.9556, 0.7957], ["O", 0.5723, 0.9936, 0.6443], ["Sc", 0.6909, 0.2117, 0.7366], ["O", 0.3581, 0.2184, 0.8032], ["O", 0.5443, 0.8547, 0.8319], ["O", 0.2124, 0.0057, 0.677], ["Hf", 0.3306, 0.3721, 0.6452], ["O", 0.6043, 0.2209, 0.6229], ["O", 0.4719, 0.0406, 0.8016], ["Hf", 0.8151, 0.6409, 0.8146], ["O", 0.0666, 0.7004, 0.6173], ["O", 0.1333, 0.9126, 0.7543], ["O", 0.2674, 0.1687, 0.8877], ["O", 0.3594, 0.4359, 0.5095], ["O", 0.4365, 0.1948, 0.9452], ["O", 0.5892, 0.7587, 0.8955], ["O", 0.3476, 0.9343, 0.8752], ["O", 0.7824, 0.306, 0.851], ["O", 0.1831, 0.7629, 0.9006], ["O", 0.9826, 0.2644, 0.7108], ["Hf", 0.5741, 0.652, 0.5546], ["O", 0.7499, 0.4336, 0.6123], ["O", 0.4523, 0.8928, 0.6902], ["O", 0.3218, 0.6607, 0.7571], ["O", 0.8699, 0.4416, 0.6896], ["Sc", 0.158, 0.1578, 0.9393], ["Hf", 0.9172, 0.1747, 0.663], ["Hf", 0.5122, 0.1842, 0.8122], ["Hf", 0.5909, 0.1586, 0.9155], ["Hf", 0.3475, 0.3057, 0.9171], ["O", 0.1836, 0.3351, 0.8446], ["Hf", 0.2713, 0.1446, 0.6581], ["O", 0.2575, 0.2856, 0.688], ["O", 0.842, 0.0869, 0.5462], ["O", 0.7292, 0.3014, 0.5525], ["O", 0.2033, 0.3046, 0.9398], ["Hf", 0.0678, 0.8221, 0.5765], ["O", 0.8022, 0.8227, 0.5281], ["O", 0.3873, 0.6483, 0.8835], ["O", 0.5028, 0.6682, 0.6881], ["O", 0.8149, 0.1754, 0.6211], ["O", 0.4682, 0.1734, 0.8718], ["O", 0.2022, 0.5161, 0.793], ["O", 0.7751, 0.6581, 0.9628], ["O", 0.0257, 0.0712, 0.7436], ["O", 0.8158, 0.5356, 0.7695], ["Hf", 0.4307, 0.5751, 0.6451], ["O", 0.9994, 0.9464, 0.5489], ["Hf", 0.8632, 0.026, 0.7487], ["O", 0.8047, 0.6654, 0.8857], ["Hf", 0.2206, 0.1966, 0.8271], ["Hf", 0.0619, 0.7428, 0.8523], ["O", 0.4903, 0.4229, 0.6543], ["O", 0.3332, 0.8583, 0.763], ["O", 0.6716, 0.3247, 0.6948], ["O", 0.1657, 0.7292, 0.8047], ["O", 0.633, 0.1326, 0.9713], ["Hf", 0.4255, 0.535, 0.9225], ["O", 0.0011, 0.3565, 0.7963], ["O", 0.3909, 0.8087, 0.951], ["O", 0.0724, 0.4434, 0.5492], ["Hf", 0.5176, 0.6899, 0.8453], ["Hf", 0.7511, 0.4608, 0.5518], ["O", 0.2027, 0.5993, 0.5652], ["Hf", 0.1109, 0.2779, 0.5834], ["O", 0.3935, 0.1514, 0.7049], ["O", 0.998, 0.6971, 0.5481], ["Hf", 0.3736, 0.9319, 0.8125], ["Hf", 0.2382, 0.517, 0.7324], ["O", 0.6969, 0.9927, 0.5821], ["O", 0.5986, 0.4897, 0.5447], ["O", 0.2922, 0.596, 0.9465], ["Sc", 0.8519, 0.4066, 0.8055], ["O", 0.595, 0.098, 0.7078], ["Hf", 0.9025, 0.7343, 0.9348], ["Hf", 0.8451, 0.7042, 0.567], ["O", 0.8875, 0.5492, 0.5784], ["O", 0.8141, 0.134, 0.7086], ["Hf", 0.0154, 0.3953, 0.6789]]}, "definitions": "The barrier for holes is the channel's valence edge less the insulator's, and that for electrons is the insulator's conduction edge less the channel's. By our own rule, the glass's valence edge passes over one filled level for every 20 anions, which in oxides usually puts it 0.2 to 0.7 eV under the highest, and with nitrogen can put it further. Its conduction edge passes over up to as many empty levels that are spread over fewer than ten atoms.", "notes_on_the_results": {"caveats": ["The channel has next to no gap in this calculation, and any that the real one has would lower the barrier for electrons."]}, "run_times": ["r²SCAN and HSE06 on the channel's crystal in our DFT code (8 atoms): 59 s on 16 vCPUs (AMD EPYC).", "melt, quench and vibrations of the glass with PET-MAD, 6 runs (106 atoms): 2,211 to 2,326 s each on 4 vCPUs (AMD EPYC).", "r²SCAN relaxation of the glass in our DFT code, 6 runs (106 atoms): 157 to 809 s each on 16 vCPUs (AMD EPYC, Intel Xeon).", "levels of the glass in our DFT code, once with HSE06 and twice with dielectric-dependent PBE0, 6 runs (106 atoms): 526 to 819 s each on 16 vCPUs (AMD EPYC, Intel Xeon).", "melt and quench of the insulator on the channel with PET-MAD, 10 runs (277 atoms): 789 to 1,779 s each on 16 vCPUs (AMD EPYC, Intel Xeon).", "r²SCAN relaxation of the stack in our DFT code, 10 runs (277 atoms): 700 to 1,486 s each on 16 vCPUs (AMD EPYC, Intel Xeon)."]}